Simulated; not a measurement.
{"formula": "Rb2MnI5", "space_group": "I4mm", "property": "magnetic ordering temperature, exchange couplings and magnons", "method": {"name": "r²SCAN+U+rVV10 (U = 1.7 eV on Mn) fit to collinear orders' energies, with a classical Monte Carlo", "program": "The DFT code and UppASD 6.0.2", "known_error": "On oxides and fluorides with a U it was mostly too low, and came within a quarter of the measured ordering temperature for 7 of 9 in our first test but only 1 of 11 in a second, where it gave 0.1 to 2 times the measured one, and it was far too high for a ferromagnetic iodide."}, "notes": ["The couplings are from the energies of collinear orders, with the relaxed crystal held. 10 runs were made, in cells of up to 32 atoms. The k-meshes have 16 to 36 points.", "The magnons are from linear spin-wave theory without anisotropy.", "The Curie–Weiss temperature is much rougher than an ordering temperature, and can have the wrong sign where couplings compete.", "A coupling's neighbours are the number of such pairs that an atom of its first site has, on average.", "With the same couplings, quantum spins S would have mean-field and Curie–Weiss temperatures (S + 1)/S times as large as these classical ones.", "With a U the couplings and magnons may still be too strong. Classical spins order too low, which can hide that in the temperature.", "The values leave out spin–orbit coupling.", "The remaining notes are on the crystal's structure and ground state.", "In our tests on five chlorides and bromides, the gap in r²SCAN with a U was up to 1.5 eV too narrow.", "With spin–orbit coupling a gap in r²SCAN+U+rVV10 is usually too narrow, so it needn't be nearer the real one than the gap without.", "r²SCAN+U+rVV10 can choose the wrong magnetic order, or give one to a crystal that really has none."], "values": {"curie_temperature_K": 158, "mean_field_temperature_K": 202, "curie_weiss_temperature_K": 202, "model_keeps_the_order": true, "magnon_bandwidth_meV": 48, "spin_wave_stiffness_meV_Å2": 262, "exchange_stiffness_pJ_per_m": 1.2, "mean_spins_with_what_they_induce_μB": {"Mn": 4.0}, "chief_couplings": [{"pair": "Mn–Mn", "distance_Å": 7.71, "neighbours": 8, "J_meV": 6.06}, {"pair": "Mn–Mn", "distance_Å": 8.49, "neighbours": 4, "J_meV": 0.92}]}, "structure": {"cell": {"a": 8.491, "c": 9.684}, "sites": [["Rb", "4b", 0, 0.5, 0], ["Mn", "2a", 0, 0, 0.2043], ["I", "2a", 0, 0, 0.9245], ["I", "8c", 0.2253, 0.2253, 0.253]], "relaxed_in": "r²SCAN+U+rVV10 (U = 1.7 eV on Mn)", "starting_structure": "a calculated one from the Alexandria database"}, "ground_state": {"method": "r²SCAN+U+rVV10", "program": "dft", "energy_above_hull_meV_per_atom": 76, "magnetic_order": "ferromagnetic"}, "notes_on_the_results": {"notes": ["They are fitted to E = −Σ J e·e over pairs of unit vectors, so a positive J favours parallel spins. There are 2 couplings, out to 8.5 Å, which take in those of longer bonds. The fit misses the energies by 0.20 meV per spin, where those energies span 49 meV per spin.", "All of one atom's couplings add up to: Mn +52.2 meV.", "In the model this order is stable against every small turn, so no spiral, canting or other order lies lower."]}, "run_times": {"this_property": ["r²SCAN+U+rVV10 single point, 10 runs (spin-polarised): from 11 s (16 atoms, 32 k-points) to 61 s (32 atoms, 16 k-points) on 16 vCPUs, summing to 5.4 min.", "UppASD, classical Heisenberg Monte Carlo temperature scan with the model's ground state and spin waves (1 spin and 6 couplings per cell, supercells of some thousands of spins): 17 s on 16 vCPUs (AMD EPYC).", "Together these used 91 vCPU-minutes."]}}